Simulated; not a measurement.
{"formula": "TlFeS2", "space_group": "C2/m", "property": "magnetocrystalline anisotropy and orbital moments", "method": {"name": "r²SCAN with spin–orbit coupling, in the projected form, by second variation", "program": "dft", "known_error": "On insulators with first-row d³ or high-spin d⁵ ions in our tests, it missed the measured anisotropy by up to 0.35 meV per magnetic atom. On eight of those in the DFT code, second variation missed by up to 0.13 meV, which was half of that crystal's measured value, and gave the wrong sign for one with a tiny anisotropy. r²SCAN has no unique form for spins that can tilt. On 60 random magnets with small cells, in the DFT code but with older PAW data and coarser k-meshes, the spin–orbit part in its multicollinear form, which we trust less, differed from the projected form's by a median of 21%, and had the other sign for 6. In the projected form, second variation came within 10% of self-consistent runs for 56 of the 58 of those that had both."}, "notes": ["With so heavy an element, second variation can be a third off a self-consistent result.", "The anisotropy is for 0 K, and includes the dipolar energy. We haven't tested the orbital moments against measurements.", "The remaining notes are on the crystal's structure and ground state.", "r²SCAN can choose the wrong magnetic order, or give one to a crystal that really has none."], "caution": "The crystal's structure or ground state is in some doubt; see the notes after the results.", "structure": {"cell": {"a": 11.929, "b": 5.364, "c": 6.953, "beta": 118.03}, "sites": [["Tl", "4i", 0.1777, 0, 0.6458], ["Fe", "4g", 0, 0.2498, 0], ["S", "4i", 0.166, 0, 0.0832], ["S", "4i", 0.4619, 0, 0.7215]], "relaxed_in": "r²SCAN", "starting_structure": "a measured one from the Crystallography Open Database"}, "values": {"anisotropy_constant_MJ_per_m3": 0.17, "anisotropy_energy_meV_per_magnetic_atom": 0.11, "easy_axis": "c", "hard_axis": "b", "direction_is_clear_of_the_known_error": false, "orbital_moments_μB": {"spins along c": {"Fe": 0.038}, "spins along [1 0 0.82]": {"Fe": 0.035}}}, "measured": ["The measured direction of the moments is perpendicular to the 5.32 Å axis, by magnetic susceptibility, on a single crystal (Seidov et al., Physical Review B, 2001).", "A measured direction is that of the real order, which may not be the calculated one, and can change with temperature."], "ground_state": {"method": "r²SCAN", "program": "dft", "energy_above_hull_meV_per_atom": 0, "magnetic_order": "antiferromagnetic"}, "notes_on_the_results": {"notes": ["In the calculated order, spins are opposed in all of the Fe–Fe pairs at 2.68 Å. The real crystal's pattern can be another.", "Spin–orbit coupling is added to the collinear state by second variation. In r²SCAN the spin moments within atomic spheres are Fe ±3.19 μB. Without spin–orbit coupling, and on a rough k-mesh, the gap is about 1.3 eV.", "The easiest direction comes out as c. Spins along [1 0 0.82] cost 0.106 meV per magnetic atom more, and along b, the hardest, 0.211. The barrier between the first two is K = 0.172 MJ/m³. In our tests on insulators semilocal functionals have missed by as much as this K, so which direction is easiest is in some doubt.", "In meV per magnetic atom, the energy along [1 0 0.82] less that along c is made of +0.106 from spin–orbit coupling in second variation and +0.000 from the dipolar fields between the atoms (without a sample's shape). Half the change in each element's spin–orbit energy is Tl +0.057, Fe +0.036, S +0.017. That splits what two elements cause together equally between them, and would add up to the first part if second order were exact.", "Orbital moments are means over a site's atoms, projected on orthogonalised (Löwdin) atomic orbitals, in second variation, and positive where parallel to the atom's spin.", "The dipolar part is summed over the spin density of the run without spin–orbit coupling. It leaves out each atom's field on itself, taking an atom to be all the points that lie nearest to it.", "In its projected form, r²SCAN sees the spin density only along the direction that is being tested, so a tilt of the spins away from that direction has no exchange field.", "The finest k-mesh has 240 points, with a smearing of 0.05 eV. The directions are compared by their free energies at that smearing. The PAW data and the cutoff, of 561 eV, are the defaults of the DFT code.", "The remaining notes are on the crystal's structure and ground state.", "Without a U, the gap in r²SCAN of a compound with moments on an open d shell can be several times too narrow."]}, "run_times": {"this_property": ["r²SCAN single point (16 atoms, 30 k-points, spin-polarised): 15 s on 4 vCPUs (Intel Xeon).", "NumPy and SciPy, dipolar sum over the spin density: 9 s on 4 vCPUs (Intel Xeon).", "r²SCAN single point with force-theorem magnetic anisotropy, continued from the converged state, 2 runs (16 atoms, 30 k-points, spin-polarised): 56 s and 2.7 min (240-point k-mesh for the non-self-consistent bands) on 4 vCPUs (Intel Xeon).", "Together these used 16 vCPU-minutes."]}}